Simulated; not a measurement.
{"formula": "Sm3Si6N11", "space_group": "P4bm", "property": "elastic stiffness", "method": {"name": "r²SCAN, from the stresses under strains of about 1% with the atoms relaxed, at 0 K", "program": "our DFT code", "known_error": "In our tests of r²SCAN on semiconductors and insulators without moments, the bulk modulus was typically 6% from the measured one (167 crystals), and the shear modulus 4%, mostly too high (57)."}, "notes": ["The constants are the independent ones, in Voigt's notation, with x along a and y in the plane of a and b.", "The first three moduli are a polycrystal's, as Hill's means of Reuss's and Voigt's bounds, and they give the sound speeds and the Debye temperature. The hydrostatic bulk modulus is a single crystal's, in the limit of zero pressure. The minimum conductivity is Cahill's estimate of what vibrations alone would carry in the same solid fully disordered, at high temperature, and isn't the crystal's.", "An elastically stable crystal can still have unstable vibrations.", "With 4f held in the core, any softening from those electrons' order or their response to a strain is left out. In our tests on 19 such crystals of trivalent lanthanides, eight of them elements, the bulk modulus was typically 4% from the measured one.", "The remaining notes are on the crystal's structure and ground state.", "Sm is calculated as trivalent, with its 4f electrons held in the core, so their moment and levels are left out. Its PAW file is pslibrary's, regenerated with an added f projector that was set by agreement with VASP.", "Sm's empty 4f level may really lie below the conduction band, and narrow the gap.", "The gap in r²SCAN is usually too narrow, unless a real 4f level lies inside it."], "values": {"bulk_modulus_GPa": 159, "shear_modulus_GPa": 107, "young_modulus_GPa": 262, "poisson_ratio": 0.23, "elastically_stable": true, "elastic_constants_GPa": {"C11": 297, "C12": 136, "C13": 65.3, "C33": 311, "C44": 94.8, "C66": 146}, "density_g_per_cm3": 5.29, "hydrostatic_bulk_modulus_GPa": 159, "bulk_modulus_bounds_GPa": [159, 160], "shear_modulus_bounds_GPa": [104, 110], "universal_anisotropy_index": 0.27, "bulk_over_shear_modulus": 1.49, "young_moduli_along_x_y_z_GPa": [231, 231, 291], "linear_compressibilities_along_x_y_z_per_TPa": [1.95, 1.95, 2.4], "longitudinal_sound_speed_km_per_s": 7.56, "transverse_sound_speed_km_per_s": 4.5, "mean_sound_speed_km_per_s": 4.98, "debye_temperature_K": 645, "minimum_lattice_thermal_conductivity_W_per_m_K": 1.7}, "structure": {"cell": {"a": 10.004, "c": 4.854}, "sites": [["Sm", "2a", 0, 0, 0], ["Sm", "4c", 0.1821, 0.6821, 0.0159], ["Si", "4c", 0.3819, 0.8819, 0.0605], ["Si", "8d", 0.0793, 0.2088, 0.5494], ["N", "2b", 0.5, 0, 0.0907], ["N", "4c", 0.3472, 0.8472, 0.7134], ["N", "8d", 0.0773, 0.2271, 0.1958], ["N", "8d", 0.0796, 0.8199, 0.6651]], "relaxed_in": "r²SCAN", "starting_structure": "a calculated one from the Materials Project"}, "ground_state": {"method": "r²SCAN", "program": "our DFT code", "energy_above_hull_meV_per_atom": 0, "magnetic_order_without_4f_moments": "none"}, "run_times": {"this_property": ["Our DFT code, r²SCAN relaxation in a fixed cell for the elastic constants, 5 runs (40 atoms, 54 k-points): from 30 s (3 steps) to 65 s (5 steps) on 16 vCPUs (AMD EPYC), summing to 4.2 min."]}}